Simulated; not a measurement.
{"formula": "CsIrPbH6", "space_group": "P3m1", "property": "spin–orbit splittings at the band edges", "method": {"name": "r²SCAN with spin–orbit coupling", "program": "dft", "known_error": "In our tests on 11 semiconductors with no atom heavier than tellurium, r²SCAN's split-off energies were typically 5% under the measured ones (in Carrier and Wei, arXiv:cond-mat/0403409), while its gaps are usually too narrow, and its spin splittings have had only one test against measurement (Sakano et al., arXiv:1205.3005)."}, "notes": ["The bands, and so the gap, were made self-consistent with spin–orbit coupling, with no atom moved.", "Coordinates of k are in the reciprocal axes of the conventional cell.", "The remaining notes are on the crystal's structure and ground state.", "The gap in r²SCAN is typically 20 to 30% too narrow, by our tests.", "With spin–orbit coupling a gap in r²SCAN is usually too narrow, so it needn't be nearer the real one than the gap without."], "structure": {"cell": {"a": 5.155, "c": 6.131}, "sites": [["Cs", "1a", 0, 0, 0], ["Ir", "1b", "1/3", "2/3", 0.4173], ["Pb", "1c", "2/3", "1/3", 0.5354], ["H", "3d", 0.1792, 0.8208, 0.5662], ["H", "3d", 0.4821, 0.5179, 0.2474]], "relaxed_in": "r²SCAN", "starting_structure": "a calculated one from the Alexandria database"}, "values": {"r²SCAN_gap_without_the_coupling_eV": 2.36, "r²SCAN_gap_with_the_coupling_eV": 2.18, "valence_top_at": "near k = (0.25, 0.25, 0)", "conduction_bottom_at": "near k = (0.01, 0.45, 0.4)", "valence_spin_splitting_meV": 150, "conduction_spin_splitting_meV": 70, "conduction_spin_splitting_coefficient_α_eV_Å": 0.58}, "ground_state": {"method": "r²SCAN", "program": "dft", "energy_above_hull_meV_per_atom": 0, "magnetic_order": "none"}, "notes_on_the_results": {"notes": ["Without the coupling, neither edge is a threefold level that lies clear of the other bands, so no split-off energy is given.", "Spins at the valence edge: the band's two branches lie 155 meV apart. The edge is a valley away from the k-points at which time reversal makes them meet, so it has no linear coefficient. Of such points the band comes nearest to the edge at M, 72 meV lower, near which its branches part by 2αk, with α of 0.33 eV Å roughly across [1 0 −3] and next to nothing along it.", "Spins at the conduction edge: the band's two branches lie 70 meV apart. The edge lies 0.126 Å⁻¹ from L, where time reversal makes them meet, and 18 meV lower than the band there. Near L they part by 2αk, with a linear coefficient α of 0.58 eV Å along [0 1 0], 0.36 roughly along [3 2 −1], and next to nothing at right angles to both. The edge's offset is partly in a direction with less splitting, and parts the levels only as 0.060 Å⁻¹ would at the largest α. The spins turn the opposite way to k as k goes round the point, in Dresselhaus's pattern. Their component along any one axis makes up at most 72% of their squared length, with each direction of k weighted by its splitting squared. The points that are equivalent to it, or nearly, have other axes, and over them all the share is 44%. Rashba's pattern makes up 6% of the spins' squared length, with the same weights."]}, "run_times": {"this_property": ["r²SCAN+SOC single point with band energies (9 atoms, 100 k-points, with a search for the band edges over many further k-points): 9 s on 16 vCPUs (AMD EPYC)."]}}